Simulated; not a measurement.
{"material": "V₅Si₃ on 3C-SiC(001)", "family": "contacts to silicon carbide", "design": {"semiconductor": "3C-SiC", "face": "(001)", "contact": "V5Si3"}, "name": "V₅Si₃ on 3C-SiC(001)", "semiconductor": "3C-SiC", "semiconductor_face": "(001)", "contact": "V5Si3", "contact_structure": "relaxed from COD 1539602", "contact_space_group": "I4/mcm", "spin": "none, so any magnetic order is left out", "terminating_element": null, "segregated_element": null, "method": "Periodic cells of alternating semiconductor and contact, each with two interfaces and its own orientation of the contact, which takes the strain. The learned potential PET-MAD chose each cell's endings and arrangement. Our DFT code then relaxed all but the semiconductor's middle in r²SCAN (PAW, 480 eV). A barrier joins r²SCAN's Fermi level to the bulk's HSE06 band edges through the electrostatic potential in that middle, with spin–orbit coupling in the valence edge. It and the interface energy are means of the cell's two interfaces. The interface energy is against the bulk semiconductor and the strained contact, whose strain energy is the learned potential's, at the chemical potentials given, which are in the middle of any range that is left free, and against the pure element for any added atoms. That with no reservoir has each cell at the potentials that favour it least, of those that the two crystals allow. A relaxation has settled once its forces are under 0.12 eV/Å and the next step promises under 0.03 eV, or once they are under 0.35 eV/Å and two steps have gained under 0.03 eV.", "check_against_measurements": {"summary": "This method failed its comparison with measurements on such contacts. Against 8 published barriers of cleanly laid or reacted contacts on bare 6H-SiC, it was 0.39 eV off (root mean square), and 0.18 eV too high on average. Seven more, on oxygen-covered 3C-SiC, were 0.71 eV too low. Over all 15, the difference between two contacts was 0.51 eV off, which is worse than the 0.41 eV of predicting none, and had the right sign in only 12 of 23 pairs that differ by 0.2 eV or more. Most compounds, and interface energies, are unchecked. The calculated gaps are 0.11 to 0.14 eV under the measured ones in Hara's thesis (Kyoto University). So these values are this method's, and aren't known to be a real contact's.", "properties": {}}, "notes": ["every interface is clean and at 0 K; the search lets the outer 3 to 4 Å of each crystal mix, which for a reactive metal can take up most or all of the contact, as that may be only 11 Å thick", "the search is short and can miss the lowest arrangement, and the barriers have no image lowering or band bending", "the k-mesh is shifted to leave out the zone's centre, so states at a band's very edge aren't sampled; a negative barrier means that the Fermi level lies in the band, and its size is rough", "VASP supplied the band edges' small steps from the k-mesh to the true extrema, and the spin–orbit shift"], "electron_barrier_eV": 0.19, "hole_barrier_eV": 2.03, "hse06_band_gap_eV": 2.22, "interface_energy_J_per_m2": 2.38, "interface_energy_with_no_reservoir_J_per_m2": 2.76, "values_are": "means over the cells", "cells_without_a_result": 0, "barrier_standard_error_eV": 0.19, "barrier_standard_error_is": "from the 0.27 eV by which such a contact's cells usually scatter", "chemical_potentials_against_the_elements_eV": {"Si": -0.36, "C": -0.36, "V": -0.78}, "cells": [{"contact_face": "(211)", "contact_strains_percent": [6.1, -4.9], "area_angstrom2": 66.3, "formula": "C71Si100V33", "electron_barrier_eV": 0.18, "hole_barrier_eV": 2.04, "interface_energy_J_per_m2": 2.44, "k_mesh": [4, 4, 1], "largest_force_eV_per_angstrom": 0.032, "relaxation_settled": true, "thickest_mixed_layer_angstrom": 0.4, "contact_atoms": 56, "contact_atoms_over_3.6_angstrom_from_the_semiconductors": 32, "structure_from_the_learned_potential": {"lattice_angstrom": [[-6.157, -3.079, 0.0], [3.079, -9.236, 0.0], [-3.162, 0.368, 35.115]], "species": ["Si", "V", "V", "V", "V", "V", "V", "V", "Si", "V", "Si", "V", "V", "Si", "Si", "Si", "Si", "Si", "Si", "Si", "Si", "Si", "Si", "Si", "C", "C", "C", "C", "C", "C", "C", "Si", "Si", "Si", "Si", "Si", "Si", "Si", "C", "C", "C", "C", "C", "C", "C", "Si", "Si", "Si", "Si", "Si", "Si", "Si", "C", "C", "C", "C", "C", "C", "C", "Si", "Si", "Si", "Si", "Si", "Si", "Si", "C", "C", "C", "C", "C", "C", "C", "Si", "Si", "Si", "Si", "Si", "Si", "Si", "C", "C", "C", "C", "C", "C", "C", "Si", "Si", "Si", "Si", "Si", "Si", "Si", "C", "C", "C", "C", "C", "C", "C", "Si", "Si", "Si", "Si", "Si", "Si", "Si", "C", "C", "C", "C", "C", "C", "C", "Si", "Si", "Si", "Si", "Si", "Si", "Si", "C", "C", "C", "C", "C", "C", "C", "Si", "Si", "Si", "Si", "Si", "Si", "Si", "C", "C", "C", "C", "C", "C", "C", "Si", "Si", "Si", "Si", "Si", "Si", "Si", "C", "C", "C", "C", "C", "C", "C", "Si", "Si", "Si", "Si", "Si", "Si", "Si", "V", "C", "Si", "Si", "Si", "V", "V", "Si", "Si", "V", "V", "V", "V", "V", "V", "V", "V", "Si", "Si", "V", "Si", "Si", "V", "Si", "V", "Si", "V", "V", "V", "V", "V", "V", "Si", "V", "Si", "V", "Si", "Si", "V", "Si"], "cartesian_positions_angstrom": [[-3.446, -1.974, -14.734], [1.101, -5.111, -14.565], [-2.126, -9.275, -14.324], [1.028, -9.278, -14.324], [-1.077, -2.958, -14.094], [-2.461, -11.888, -13.77], [-4.738, -5.515, -13.509], [-1.497, -5.586, -13.467], [-3.225, -3.639, -13.096], [1.371, -7.03, -12.944], [-0.78, -8.024, -12.693], [-0.057, -10.538, -12.428], [-3.259, -7.705, -12.385], [-0.545, -1.205, -12.373], [0.356, -4.446, -12.287], [-2.598, -10.161, -12.009], [-3.13, -5.454, -11.625], [1.577, -7.605, -10.449], [-1.348, -4.659, -10.401], [-4.89, -4.653, -10.385], [-1.795, -7.735, -10.363], [-1.734, -1.492, -10.325], [-4.476, -7.695, -10.276], [-1.272, -10.732, -10.236], [-1.536, -3.1, -9.328], [-4.64, -3.103, -9.314], [1.537, -9.155, -9.304], [-1.485, -6.187, -9.28], [1.548, -6.169, -9.233], [-4.678, -6.15, -9.224], [-1.521, -9.198, -9.195], [-3.083, -3.116, -8.212], [3.066, -9.213, -8.194], [-3.077, -6.142, -8.187], [0.02, -9.183, -8.153], [0.015, -6.177, -8.152], [-0.032, -3.086, -8.155], [-3.07, -9.237, -8.14], [-3.07, -1.545, -7.125], [-0.019, -1.527, -7.102], [-3.078, -4.617, -7.095], [-3.079, -7.68, -7.084], [-0.016, -4.625, -7.079], [-3.072, -10.78, -7.077], [0.014, -7.685, -7.045], [-1.528, -10.779, -6.0], [-4.626, -4.614, -6.002], [-1.546, -1.54, -5.997], [1.536, -4.61, -5.99], [-1.546, -4.619, -5.983], [-1.54, -7.691, -5.979], [1.551, -7.695, -5.97], [-4.616, -3.079, -4.909], [-1.538, -9.239, -4.907], [-1.543, -6.154, -4.896], [-1.541, -3.076, -4.905], [1.538, -9.241, -4.901], [1.543, -6.15, -4.899], [-4.621, -6.15, -4.908], [-3.079, -6.157, -3.81], [-3.079, -3.079, -3.81], [0.0, -9.236, -3.81], [0.0, -6.157, -3.81], [0.0, -3.079, -3.81], [0.0, 0.0, -3.81], [-3.079, -9.236, -3.81], [-3.079, -4.618, -2.721], [-3.079, -1.539, -2.721], [0.0, -7.696, -2.721], [0.0, -4.618, -2.721], [0.0, -1.539, -2.721], [-3.079, -10.775, -2.721], [-3.079, -7.696, -2.721], [-1.539, -7.696, -1.633], [-1.539, -4.618, -1.633], [-1.539, -1.539, -1.633], [1.539, -7.696, -1.633], [1.539, -4.618, -1.633], [-4.618, -4.618, -1.633], [-1.539, -10.775, -1.633], [-1.539, -6.157, -0.544], [-1.539, -3.079, -0.544], [1.539, -9.236, -0.544], [1.539, -6.157, -0.544], [-4.618, -6.157, -0.544], [-4.618, -3.079, -0.544], [-1.539, -9.236, -0.544], [0.0, -9.236, 0.544], [0.0, -6.157, 0.544], [0.0, -3.079, 0.544], [0.0, 0.0, 0.544], [-3.079, -9.236, 0.544], [-3.079, -6.157, 0.544], [-3.079, -3.079, 0.544], [0.0, -7.696, 1.633], [0.0, -4.618, 1.633], [0.0, -1.539, 1.633], [-3.079, -10.775, 1.633], [-3.079, -7.696, 1.633], [-3.079, -4.618, 1.633], [-3.079, -1.539, 1.633], [-1.539, -1.539, 2.721], [1.539, -7.696, 2.721], [1.539, -4.618, 2.721], [-4.618, -4.618, 2.721], [-1.539, -10.775, 2.721], [-1.539, -7.696, 2.721], [-1.539, -4.618, 2.721], [1.539, -9.236, 3.81], [1.539, -6.157, 3.81], [-4.618, -6.157, 3.81], [-4.618, -3.079, 3.81], [-1.539, -9.236, 3.81], [-1.539, -6.157, 3.81], [-1.539, -3.079, 3.81], [0.002, -3.08, 4.895], [0.0, -0.003, 4.894], [-3.079, -9.236, 4.897], [-3.079, -6.156, 4.901], [-3.078, -3.081, 4.898], [-0.0, -9.241, 4.897], [0.001, -6.159, 4.898], [-3.081, -10.778, 5.983], [0.004, -4.616, 5.989], [-0.001, -7.704, 5.988], [0.001, -1.542, 5.989], [-3.076, -1.545, 5.992], [-3.079, -7.697, 5.995], [-3.081, -4.614, 5.999], [1.538, -7.707, 7.068], [-1.544, -10.786, 7.068], [-1.532, -4.612, 7.073], [-1.537, -7.706, 7.076], [-4.618, -7.699, 7.08], [-1.532, -1.543, 7.077], [-4.626, -4.613, 7.085], [-1.517, -6.15, 8.159], [1.526, -6.172, 8.163], [-1.54, -9.261, 8.163], [1.556, -9.242, 8.174], [-1.54, -3.079, 8.182], [-4.609, -6.154, 8.182], [-4.65, -3.07, 8.189], [-3.097, -9.276, 9.231], [-3.036, -6.155, 9.236], [0.02, -9.256, 9.233], [-3.107, -3.072, 9.245], [0.001, -6.17, 9.266], [0.005, -3.068, 9.273], [3.057, -9.219, 9.318], [-3.01, -7.736, 10.246], [0.019, -7.728, 10.326], [-0.02, -10.785, 10.338], [-3.099, -4.599, 10.35], [0.021, -4.628, 10.377], [0.007, -1.522, 10.393], [-3.144, -10.752, 10.454], [-4.458, -7.446, 11.324], [-1.508, -8.043, 11.339], [-1.575, -4.296, 11.378], [-4.605, -4.917, 11.428], [-1.568, -1.708, 11.426], [-1.538, -10.602, 11.435], [1.418, -7.528, 11.587], [0.07, -5.368, 12.683], [-1.424, -11.335, 13.108], [-2.066, -6.754, 13.14], [1.294, -9.403, 13.279], [-0.841, -3.208, 13.438], [-4.51, -6.263, 13.435], [-1.363, -9.287, 13.625], [-3.874, -8.809, 13.872], [-4.422, -3.861, 13.857], [0.284, -7.121, 14.096], [-2.99, -11.267, 14.477], [-2.937, -2.075, 14.593], [-2.09, -4.917, 14.675], [-0.303, -1.525, 15.15], [0.556, -4.522, 15.4], [-2.416, -7.628, 15.44], [0.525, -8.773, 15.654], [-4.155, -5.627, 15.739], [-1.556, -10.105, 16.105], [2.083, -6.567, 16.445], [-0.459, -6.576, 16.484], [-1.485, -3.428, 16.519], [-4.045, -3.349, 16.528], [2.671, -9.085, 16.947], [0.638, -10.475, 17.279], [-3.995, -7.341, 17.34], [0.43, -2.383, 17.674], [-2.492, -5.476, 17.691], [-1.602, -8.4, 17.871], [0.034, -5.015, 18.347], [0.948, -7.927, 18.481], [-1.97, -11.024, 18.5], [-3.747, -9.109, 18.848], [-2.14, -2.981, 18.888], [-4.191, -4.299, 19.218], [-0.565, -0.813, 19.549], [-0.045, -10.004, 19.598], [-1.091, -6.878, 19.746], [-3.662, -6.815, 19.77], [-0.029, -3.337, 20.173]]}, "structure_relaxed_in_r2scan": {"lattice_angstrom": [[-6.157, -3.079, 0.0], [3.079, -9.236, 0.0], [-3.159, 0.457, 35.119]], "species": ["Si", "V", "V", "V", "V", "V", "V", "V", "Si", "V", "Si", "V", "V", "Si", "Si", "Si", "Si", "Si", "Si", "Si", "Si", "Si", "Si", "Si", "C", "C", "C", "C", "C", "C", "C", "Si", "Si", "Si", "Si", "Si", "Si", "Si", "C", "C", "C", "C", "C", "C", "C", "Si", "Si", "Si", "Si", "Si", "Si", "Si", "C", "C", "C", "C", "C", "C", "C", "Si", "Si", "Si", "Si", "Si", "Si", "Si", "C", "C", "C", "C", "C", "C", "C", "Si", "Si", "Si", "Si", "Si", "Si", "Si", "C", "C", "C", "C", "C", "C", "C", "Si", "Si", "Si", "Si", "Si", "Si", "Si", "C", "C", "C", "C", "C", "C", "C", "Si", "Si", "Si", "Si", "Si", "Si", "Si", "C", "C", "C", "C", "C", "C", "C", "Si", "Si", "Si", "Si", "Si", "Si", "Si", "C", "C", "C", "C", "C", "C", "C", "Si", "Si", "Si", "Si", "Si", "Si", "Si", "C", "C", "C", "C", "C", "C", "C", "Si", "Si", "Si", "Si", "Si", "Si", "Si", "C", "C", "C", "C", "C", "C", "C", "Si", "Si", "Si", "Si", "Si", "Si", "Si", "V", "C", "Si", "Si", "Si", "V", "V", "Si", "Si", "V", "V", "V", "V", "V", "V", "V", "V", "Si", "Si", "V", "Si", "Si", "V", "Si", "V", "Si", "V", "V", "V", "V", "V", "V", "Si", "V", "Si", "V", "Si", "Si", "V", "Si"], "cartesian_positions_angstrom": [[-3.451, -2.027, -14.716], [1.07, -5.171, -14.556], [-2.138, -9.36, -14.342], [1.046, -9.343, -14.344], [-1.111, -3.019, -14.089], [-2.5, -11.93, -13.82], [-4.732, -5.622, -13.608], [-1.549, -5.604, -13.457], [-3.289, -3.667, -13.074], [1.357, -7.154, -12.962], [-0.829, -8.056, -12.722], [-0.007, -10.563, -12.429], [-3.288, -7.729, -12.392], [-0.515, -1.262, -12.39], [0.338, -4.503, -12.291], [-2.599, -10.163, -12.028], [-3.222, -5.485, -11.628], [1.62, -7.616, -10.454], [-1.388, -4.68, -10.428], [-4.9, -4.642, -10.33], [-1.838, -7.747, -10.377], [-1.696, -1.499, -10.328], [-4.48, -7.708, -10.278], [-1.312, -10.737, -10.247], [-1.542, -3.113, -9.327], [-4.64, -3.094, -9.276], [1.544, -9.167, -9.293], [-1.498, -6.202, -9.291], [1.552, -6.176, -9.23], [-4.677, -6.17, -9.204], [-1.522, -9.2, -9.195], [-3.08, -3.117, -8.204], [3.062, -9.214, -8.179], [-3.08, -6.15, -8.182], [0.016, -9.183, -8.158], [0.01, -6.189, -8.165], [-0.036, -3.103, -8.153], [-3.068, -9.241, -8.136], [-3.067, -1.546, -7.117], [-0.019, -1.536, -7.094], [-3.076, -4.624, -7.085], [-3.077, -7.686, -7.074], [-0.02, -4.64, -7.074], [-3.075, -10.78, -7.064], [0.013, -7.689, -7.042], [-1.527, -10.779, -5.999], [-4.627, -4.619, -6.001], [-1.545, -1.541, -5.996], [1.534, -4.615, -5.992], [-1.545, -4.626, -5.981], [-1.539, -7.695, -5.979], [1.547, -7.694, -5.971], [-4.615, -3.081, -4.906], [-1.536, -9.242, -4.901], [-1.542, -6.159, -4.891], [-1.541, -3.08, -4.901], [1.539, -9.24, -4.896], [1.543, -6.152, -4.894], [-4.622, -6.154, -4.903], [-3.079, -6.157, -3.81], [-3.079, -3.079, -3.81], [0.0, -9.236, -3.81], [0.0, -6.157, -3.81], [0.0, -3.079, -3.81], [0.0, 0.0, -3.81], [-3.079, -9.236, -3.81], [-3.079, -4.618, -2.721], [-3.079, -1.539, -2.721], [0.0, -7.696, -2.721], [0.0, -4.618, -2.721], [0.0, -1.539, -2.721], [-3.079, -10.775, -2.721], [-3.079, -7.696, -2.721], [-1.539, -7.696, -1.633], [-1.539, -4.618, -1.633], [-1.539, -1.539, -1.633], [1.539, -7.696, -1.633], [1.539, -4.618, -1.633], [-4.618, -4.618, -1.633], [-1.539, -10.775, -1.633], [-1.539, -6.157, -0.544], [-1.539, -3.079, -0.544], [1.539, -9.236, -0.544], [1.539, -6.157, -0.544], [-4.618, -6.157, -0.544], [-4.618, -3.079, -0.544], [-1.539, -9.236, -0.544], [0.0, -9.236, 0.544], [0.0, -6.157, 0.544], [0.0, -3.079, 0.544], [0.0, 0.0, 0.544], [-3.079, -9.236, 0.544], [-3.079, -6.157, 0.544], [-3.079, -3.079, 0.544], [0.0, -7.696, 1.633], [0.0, -4.618, 1.633], [0.0, -1.539, 1.633], [-3.079, -10.775, 1.633], [-3.079, -7.696, 1.633], [-3.079, -4.618, 1.633], [-3.079, -1.539, 1.633], [-1.539, -1.539, 2.721], [1.539, -7.696, 2.721], [1.539, -4.618, 2.721], [-4.618, -4.618, 2.721], [-1.539, -10.775, 2.721], [-1.539, -7.696, 2.721], [-1.539, -4.618, 2.721], [1.539, -9.236, 3.81], [1.539, -6.157, 3.81], [-4.618, -6.157, 3.81], [-4.618, -3.079, 3.81], [-1.539, -9.236, 3.81], [-1.539, -6.157, 3.81], [-1.539, -3.079, 3.81], [0.002, -3.077, 4.897], [-0.001, -0.001, 4.897], [-3.079, -9.235, 4.899], [-3.08, -6.153, 4.904], [-3.078, -3.079, 4.9], [-0.001, -9.239, 4.898], [0.0, -6.156, 4.901], [-3.082, -10.776, 5.982], [0.005, -4.611, 5.988], [-0.002, -7.702, 5.985], [0.002, -1.541, 5.987], [-3.075, -1.544, 5.99], [-3.08, -7.695, 5.991], [-3.081, -4.612, 5.999], [1.536, -7.704, 7.071], [-1.544, -10.78, 7.07], [-1.53, -4.605, 7.076], [-1.54, -7.703, 7.076], [-4.617, -7.694, 7.084], [-1.53, -1.539, 7.08], [-4.627, -4.61, 7.089], [-1.516, -6.144, 8.149], [1.522, -6.169, 8.157], [-1.543, -9.255, 8.154], [1.557, -9.238, 8.168], [-1.537, -3.074, 8.182], [-4.606, -6.149, 8.183], [-4.65, -3.067, 8.184], [-3.104, -9.267, 9.227], [-3.025, -6.143, 9.239], [0.018, -9.246, 9.225], [-3.11, -3.062, 9.247], [-0.004, -6.166, 9.269], [0.01, -3.059, 9.278], [3.058, -9.21, 9.326], [-3.008, -7.728, 10.227], [0.01, -7.726, 10.315], [-0.03, -10.768, 10.318], [-3.074, -4.588, 10.356], [0.024, -4.624, 10.383], [0.01, -1.515, 10.391], [-3.15, -10.74, 10.454], [-4.452, -7.403, 11.3], [-1.514, -8.028, 11.335], [-1.557, -4.217, 11.386], [-4.592, -4.905, 11.43], [-1.582, -1.702, 11.418], [-1.544, -10.608, 11.432], [1.4, -7.505, 11.599], [0.122, -5.302, 12.697], [-1.4, -11.331, 13.11], [-2.033, -6.767, 13.134], [1.304, -9.401, 13.316], [-0.836, -3.222, 13.552], [-4.515, -6.26, 13.433], [-1.338, -9.317, 13.622], [-3.833, -8.828, 13.948], [-4.391, -3.858, 13.834], [0.287, -7.119, 14.103], [-2.978, -11.271, 14.493], [-2.952, -2.056, 14.631], [-2.046, -4.97, 14.726], [-0.292, -1.492, 15.155], [0.566, -4.506, 15.399], [-2.396, -7.562, 15.448], [0.526, -8.762, 15.695], [-4.168, -5.599, 15.726], [-1.556, -10.083, 16.109], [2.079, -6.555, 16.443], [-0.449, -6.55, 16.463], [-1.472, -3.411, 16.531], [-4.016, -3.352, 16.546], [2.675, -9.087, 16.967], [0.656, -10.475, 17.265], [-3.996, -7.325, 17.334], [0.437, -2.354, 17.659], [-2.498, -5.457, 17.698], [-1.598, -8.37, 17.865], [0.031, -5.002, 18.34], [0.95, -7.915, 18.496], [-1.995, -11.006, 18.504], [-3.749, -9.08, 18.855], [-2.148, -2.962, 18.898], [-4.211, -4.261, 19.224], [-0.6, -0.765, 19.581], [-0.065, -10.0, 19.578], [-1.111, -6.826, 19.731], [-3.653, -6.786, 19.764], [-0.011, -3.322, 20.146]]}}, {"contact_face": "(101)", "contact_strains_percent": [4.1, -7.0], "area_angstrom2": 47.4, "formula": "C55Si78V28", "electron_barrier_eV": 0.2, "hole_barrier_eV": 2.02, "interface_energy_J_per_m2": 2.31, "rough_electron_barriers_at_the_semiconductors_upper_and_lower_faces_from_the_field_in_its_middle_eV": [0.28, 0.12], "k_mesh": [4, 4, 1], "largest_force_eV_per_angstrom": 0.064, "relaxation_settled": true, "thickest_mixed_layer_angstrom": 0.0, "contact_atoms": 46, "contact_atoms_over_3.6_angstrom_from_the_semiconductors": 31, "structure_from_the_learned_potential": {"lattice_angstrom": [[3.079, 6.157, 0.0], [-6.157, 3.079, 0.0], [1.248, -3.654, 38.461]], "species": ["Si", "V", "Si", "V", "V", "Si", "V", "V", "Si", "V", "V", "Si", "Si", "Si", "Si", "Si", "Si", "Si", "C", "C", "C", "C", "C", "Si", "Si", "Si", "Si", "Si", "C", "C", "C", "C", "C", "Si", "Si", "Si", "Si", "Si", "C", "C", "C", "C", "C", "Si", "Si", "Si", "Si", "Si", "C", "C", "C", "C", "C", "Si", "Si", "Si", "Si", "Si", "C", "C", "C", "C", "C", "Si", "Si", "Si", "Si", "Si", "C", "C", "C", "C", "C", "Si", "Si", "Si", "Si", "Si", "C", "C", "C", "C", "C", "Si", "Si", "Si", "Si", "Si", "C", "C", "C", "C", "C", "Si", "Si", "Si", "Si", "Si", "C", "C", "C", "C", "C", "Si", "Si", "Si", "Si", "Si", "C", "C", "C", "C", "C", "Si", "Si", "Si", "Si", "Si", "C", "C", "C", "C", "C", "Si", "Si", "Si", "Si", "Si", "V", "Si", "V", "Si", "V", "V", "Si", "V", "V", "Si", "V", "V", "Si", "V", "Si", "V", "V", "Si", "V", "V", "Si", "V", "Si", "V", "V", "Si", "V", "V", "Si", "V", "Si", "V", "V"], "cartesian_positions_angstrom": [[-3.542, 4.428, -16.714], [-5.734, 3.132, -16.586], [-0.933, 1.969, -16.375], [-1.07, 4.316, -16.282], [-2.481, 6.69, -16.178], [1.508, 4.61, -16.131], [-3.244, 2.22, -15.71], [1.167, 2.6, -14.847], [-0.674, 6.201, -14.676], [1.829, 6.496, -14.583], [-2.777, 4.739, -14.274], [-4.896, 3.272, -14.23], [-1.266, 2.828, -14.177], [-3.462, 6.243, -12.576], [-3.156, 3.025, -12.559], [0.324, 6.144, -12.529], [0.272, 3.068, -12.423], [2.889, 6.19, -12.397], [-3.087, 4.623, -11.545], [-0.001, 7.677, -11.476], [0.024, 4.642, -11.442], [-3.106, 7.694, -11.422], [0.004, 1.556, -11.352], [-1.544, 4.641, -10.406], [-1.547, 7.676, -10.371], [-4.599, 4.611, -10.342], [-1.547, 1.569, -10.321], [1.536, 4.623, -10.3], [-1.545, 6.153, -9.282], [-1.552, 3.115, -9.277], [-4.607, 3.062, -9.277], [-4.609, 6.15, -9.25], [1.53, 6.175, -9.247], [-6.152, 3.084, -8.169], [-0.005, 3.084, -8.17], [-3.08, 3.085, -8.168], [-3.073, 6.157, -8.164], [-0.01, 6.16, -8.164], [-0.002, 1.544, -7.087], [-3.074, 7.7, -7.085], [-3.081, 1.544, -7.084], [-0.003, 4.621, -7.083], [-3.079, 4.62, -7.08], [-1.54, 1.539, -5.99], [1.54, 4.62, -5.991], [-4.619, 4.622, -5.989], [-1.539, 7.7, -5.987], [-1.54, 4.618, -5.986], [-4.619, 3.082, -4.902], [1.539, 3.081, -4.903], [1.539, 6.158, -4.904], [-1.539, 3.078, -4.902], [-1.539, 6.159, -4.902], [0.0, 6.157, -3.81], [-3.079, 3.079, -3.81], [-3.079, 6.157, -3.81], [0.0, 0.0, -3.81], [0.0, 3.079, -3.81], [-3.079, 1.539, -2.721], [-3.079, 4.618, -2.721], [-3.079, 7.696, -2.721], [0.0, 1.539, -2.721], [0.0, 4.618, -2.721], [1.539, 4.618, -1.633], [-1.539, 1.539, -1.633], [-1.539, 4.618, -1.633], [-1.539, 7.696, -1.633], [-4.618, 4.618, -1.633], [1.539, 6.157, -0.544], [-1.539, 3.079, -0.544], [-1.539, 6.157, -0.544], [-4.618, 3.079, -0.544], [1.539, 3.079, -0.544], [-3.079, 6.157, 0.544], [0.0, 0.0, 0.544], [0.0, 3.079, 0.544], [0.0, 6.157, 0.544], [-3.079, 3.079, 0.544], [-3.079, 7.696, 1.633], [0.0, 1.539, 1.633], [0.0, 4.618, 1.633], [-3.079, 1.539, 1.633], [-3.079, 4.618, 1.633], [-1.539, 4.618, 2.721], [-1.539, 7.696, 2.721], [-4.618, 4.618, 2.721], [1.539, 4.618, 2.721], [-1.539, 1.539, 2.721], [-1.539, 6.157, 3.81], [-4.618, 3.079, 3.81], [1.539, 3.079, 3.81], [1.539, 6.157, 3.81], [-1.539, 3.079, 3.81], [0.001, 3.075, 4.896], [0.0, 6.155, 4.896], [-3.078, 3.078, 4.895], [-3.077, 6.156, 4.899], [-0.002, -0.003, 4.897], [-3.077, 1.539, 5.987], [-0.003, 1.534, 5.989], [-0.002, 4.614, 5.989], [-3.072, 4.616, 5.991], [-3.08, 7.696, 5.997], [-4.615, 4.61, 7.066], [-1.532, 7.689, 7.075], [1.53, 4.619, 7.078], [-1.543, 1.547, 7.078], [-1.533, 4.605, 7.084], [1.504, 3.066, 8.156], [-4.577, 3.073, 8.164], [1.536, 6.175, 8.169], [-1.539, 6.144, 8.171], [-1.537, 3.072, 8.207], [-6.122, 3.09, 9.203], [-3.12, 6.121, 9.206], [-0.002, 6.171, 9.264], [-0.002, 3.063, 9.3], [-3.063, 3.07, 9.311], [-3.102, 7.68, 10.189], [-0.025, 4.631, 10.368], [0.053, 1.511, 10.366], [-3.122, 4.623, 10.385], [-3.062, 1.533, 10.453], [1.586, 4.846, 11.296], [-1.68, 7.436, 11.344], [-1.576, 4.956, 11.389], [-1.418, 1.143, 11.494], [-4.622, 4.445, 11.601], [-3.24, 2.447, 12.759], [-4.243, 6.56, 13.169], [-3.018, 8.756, 13.289], [-1.604, 3.995, 13.498], [-0.305, 2.009, 13.611], [-1.697, 6.374, 13.591], [0.711, 6.76, 14.064], [-4.026, 4.41, 14.259], [0.397, 4.51, 14.893], [-1.339, 8.339, 15.122], [-0.429, 0.219, 15.549], [-1.926, 2.541, 15.607], [-1.93, 4.924, 15.639], [-3.35, 6.845, 15.721], [0.581, 2.453, 16.112], [-0.298, 6.654, 16.492], [-3.92, 4.008, 16.976], [1.386, 5.124, 17.331], [-0.835, 3.872, 17.689], [-0.665, 1.16, 17.801], [-2.312, 5.76, 17.783], [-2.274, 8.152, 17.905], [-2.799, 2.316, 18.257], [1.502, 3.074, 18.588], [-0.167, 6.26, 19.146], [-5.071, 3.953, 19.52], [-2.52, 4.282, 19.825], [-1.057, 2.022, 20.009], [-2.528, 6.681, 19.914], [2.188, 5.491, 20.086], [-0.034, 4.2, 20.378], [-3.92, 2.205, 20.705], [-4.514, 5.836, 21.29]]}, "structure_relaxed_in_r2scan": {"lattice_angstrom": [[3.079, 6.157, 0.0], [-6.157, 3.079, 0.0], [1.197, -3.601, 38.469]], "species": ["Si", "V", "Si", "V", "V", "Si", "V", "V", "Si", "V", "V", "Si", "Si", "Si", "Si", "Si", "Si", "Si", "C", "C", "C", "C", "C", "Si", "Si", "Si", "Si", "Si", "C", "C", "C", "C", "C", "Si", "Si", "Si", "Si", "Si", "C", "C", "C", "C", "C", "Si", "Si", "Si", "Si", "Si", "C", "C", "C", "C", "C", "Si", "Si", "Si", "Si", "Si", "C", "C", "C", "C", "C", "Si", "Si", "Si", "Si", "Si", "C", "C", "C", "C", "C", "Si", "Si", "Si", "Si", "Si", "C", "C", "C", "C", "C", "Si", "Si", "Si", "Si", "Si", "C", "C", "C", "C", "C", "Si", "Si", "Si", "Si", "Si", "C", "C", "C", "C", "C", "Si", "Si", "Si", "Si", "Si", "C", "C", "C", "C", "C", "Si", "Si", "Si", "Si", "Si", "C", "C", "C", "C", "C", "Si", "Si", "Si", "Si", "Si", "V", "Si", "V", "Si", "V", "V", "Si", "V", "V", "Si", "V", "V", "Si", "V", "Si", "V", "V", "Si", "V", "V", "Si", "V", "Si", "V", "V", "Si", "V", "V", "Si", "V", "Si", "V", "V"], "cartesian_positions_angstrom": [[-3.493, 4.402, -16.757], [-5.678, 3.133, -16.612], [-0.861, 1.97, -16.374], [-1.034, 4.302, -16.32], [-2.414, 6.646, -16.233], [1.59, 4.599, -16.189], [-3.196, 2.174, -15.749], [1.224, 2.601, -14.843], [-0.675, 6.185, -14.652], [1.849, 6.48, -14.628], [-2.764, 4.749, -14.312], [-4.867, 3.247, -14.264], [-1.232, 2.847, -14.192], [-3.479, 6.214, -12.564], [-3.151, 3.052, -12.56], [0.29, 6.132, -12.541], [0.258, 3.072, -12.409], [2.896, 6.176, -12.426], [-3.098, 4.616, -11.481], [0.003, 7.684, -11.484], [0.014, 4.645, -11.416], [-3.112, 7.686, -11.427], [0.001, 1.539, -11.351], [-1.552, 4.642, -10.387], [-1.552, 7.674, -10.379], [-4.612, 4.599, -10.325], [-1.549, 1.568, -10.325], [1.533, 4.621, -10.299], [-1.545, 6.158, -9.27], [-1.553, 3.106, -9.265], [-4.614, 3.054, -9.263], [-4.615, 6.149, -9.242], [1.529, 6.173, -9.242], [-6.156, 3.08, -8.165], [-0.008, 3.082, -8.167], [-3.083, 3.078, -8.165], [-3.076, 6.159, -8.162], [-0.01, 6.16, -8.164], [-0.002, 1.542, -7.08], [-3.08, 7.698, -7.076], [-3.08, 1.541, -7.076], [-0.004, 4.62, -7.079], [-3.08, 4.618, -7.078], [-1.541, 1.538, -5.987], [1.537, 4.619, -5.988], [-4.619, 4.621, -5.988], [-1.54, 7.7, -5.986], [-1.541, 4.617, -5.987], [-4.619, 3.081, -4.899], [1.538, 3.079, -4.9], [1.539, 6.157, -4.899], [-1.54, 3.078, -4.9], [-1.54, 6.158, -4.9], [0.0, 6.157, -3.81], [-3.079, 3.079, -3.81], [-3.079, 6.157, -3.81], [0.0, 0.0, -3.81], [0.0, 3.079, -3.81], [-3.079, 1.539, -2.721], [-3.079, 4.618, -2.721], [-3.079, 7.696, -2.721], [0.0, 1.539, -2.721], [0.0, 4.618, -2.721], [1.539, 4.618, -1.633], [-1.539, 1.539, -1.633], [-1.539, 4.618, -1.633], [-1.539, 7.696, -1.633], [-4.618, 4.618, -1.633], [1.539, 6.157, -0.544], [-1.539, 3.079, -0.544], [-1.539, 6.157, -0.544], [-4.618, 3.079, -0.544], [1.539, 3.079, -0.544], [-3.079, 6.157, 0.544], [0.0, 0.0, 0.544], [0.0, 3.079, 0.544], [0.0, 6.157, 0.544], [-3.079, 3.079, 0.544], [-3.079, 7.696, 1.633], [0.0, 1.539, 1.633], [0.0, 4.618, 1.633], [-3.079, 1.539, 1.633], [-3.079, 4.618, 1.633], [-1.539, 4.618, 2.721], [-1.539, 7.696, 2.721], [-4.618, 4.618, 2.721], [1.539, 4.618, 2.721], [-1.539, 1.539, 2.721], [-1.539, 6.157, 3.81], [-4.618, 3.079, 3.81], [1.539, 3.079, 3.81], [1.539, 6.157, 3.81], [-1.539, 3.079, 3.81], [-0.0, 3.075, 4.898], [-0.0, 6.155, 4.898], [-3.078, 3.078, 4.899], [-3.077, 6.156, 4.902], [-0.003, -0.003, 4.9], [-3.077, 1.538, 5.985], [-0.005, 1.533, 5.988], [-0.004, 4.614, 5.986], [-3.072, 4.617, 5.992], [-3.082, 7.695, 5.996], [-4.618, 4.608, 7.068], [-1.533, 7.688, 7.076], [1.526, 4.617, 7.078], [-1.545, 1.544, 7.083], [-1.532, 4.605, 7.09], [1.499, 3.066, 8.147], [-4.579, 3.068, 8.157], [1.531, 6.17, 8.168], [-1.537, 6.146, 8.171], [-1.539, 3.069, 8.204], [-6.121, 3.081, 9.198], [-3.13, 6.118, 9.199], [-0.003, 6.169, 9.273], [-0.004, 3.048, 9.304], [-3.067, 3.075, 9.313], [-3.103, 7.671, 10.18], [-0.027, 4.622, 10.368], [0.058, 1.493, 10.359], [-3.135, 4.626, 10.371], [-3.059, 1.539, 10.461], [1.589, 4.844, 11.294], [-1.688, 7.44, 11.359], [-1.592, 4.945, 11.379], [-1.402, 1.12, 11.502], [-4.634, 4.379, 11.633], [-3.23, 2.441, 12.775], [-4.222, 6.564, 13.186], [-3.021, 8.748, 13.293], [-1.58, 4.006, 13.476], [-0.316, 2.022, 13.593], [-1.694, 6.384, 13.605], [0.724, 6.774, 14.092], [-4.007, 4.409, 14.244], [0.425, 4.525, 14.885], [-1.324, 8.371, 15.135], [-0.407, 0.262, 15.565], [-1.894, 2.559, 15.586], [-1.928, 4.927, 15.62], [-3.332, 6.868, 15.674], [0.597, 2.474, 16.115], [-0.301, 6.664, 16.47], [-3.918, 4.037, 16.986], [1.385, 5.146, 17.306], [-0.837, 3.894, 17.672], [-0.66, 1.167, 17.785], [-2.301, 5.792, 17.767], [-2.282, 8.181, 17.893], [-2.797, 2.329, 18.23], [1.512, 3.105, 18.565], [-0.153, 6.29, 19.132], [-5.063, 4.0, 19.504], [-2.514, 4.315, 19.793], [-1.06, 2.059, 19.99], [-2.523, 6.713, 19.9], [2.209, 5.534, 20.082], [-0.023, 4.227, 20.351], [-3.923, 2.241, 20.683], [-4.486, 5.903, 21.274]]}}], "notes_on_the_results": {"notes": ["the search could add or remove atoms at the chemical potentials given, as if from a reservoir, and the interface energy includes what that gained; had the two crystals been their only source, with pure elements left over, the same cells would give 2.76 J/m², or less if those elements reacted in turn"]}, "run_times": ["structure search with the learned potential PET-MAD, 2 runs (161 to 204 atoms): 721 to 1,364 s each on 16 vCPUs (AMD EPYC).", "r²SCAN relaxation in our DFT code, 2 runs (161 to 204 atoms): 126 to 280 s each on 16 vCPUs (AMD EPYC).", "r²SCAN single point in our DFT code (204 atoms): 846 s on 16 vCPUs (AMD EPYC).", "r²SCAN single point in our DFT code (161 atoms): 108 s on 16 vCPUs (AMD EPYC)."]}